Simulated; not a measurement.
{"formula": "CdCo2F6", "space_group": "P-31m", "property": "phonon spectrum", "method": {"name": "harmonic phonons by finite displacements in r²SCAN+U", "program": "The DFT code for the forces and phonopy 4.13 for the interpolation, with our own scripts for the force constants and sums", "known_error": "In our tests of r²SCAN on magnetic insulators, mostly with a U, the highest optical frequency at Γ, without any longitudinal shift, was typically 1% from the measured one and at worst 35% (17 crystals), and the entropy, which lacks the spins' part, up to 22% too low (4)."}, "notes": ["The force constants are from frozen waves at 4 distinct wavevectors, on a superlattice that is at least 9 Å across.", "The LO–TO splitting is from Born charges and ε∞ found by perturbation theory with PBEsol+U, on the crystal as relaxed in PBEsol+U, with a U of 3.32 eV on Co, so the longitudinal modes and the highest frequency are less sure than the rest.", "The optical frequencies at Γ are without the shift of the longitudinal modes.", "On a superlattice under 10 Å across the displacements may be off by 5% or more, since it has few of the long waves on which they rest.", "The sums over the modes are given whether or not the crystal survives to each temperature, and leave out anharmonicity, thermal expansion and the spins' part.", "An instability between the calculated wavevectors could be missed, as could a weak one to a uniform strain.", "The Debye temperature is that of a Debye spectrum with the same mean frequency, and can lie far from the usual one, which rests on the sound waves.", "The dispersion's lines are in the reciprocal axes of the conventional cell, and run from Γ up to the wave that doubles the primitive cell. A point with * is interpolated, which is least sure for the lowest branches, and can make a real mode imaginary. At ζ = 0 the longitudinal modes have their shift for that direction. On a superlattice under 10 Å across, a low mode with * can be off by half or more, as one was in our test of HfVGe.", "The remaining notes are on the crystal's structure and ground state.", "In our tests on five chlorides and bromides, the gap in r²SCAN with a U was up to 1.5 eV too narrow. We have tested no fluoride, whose gap may be several eV too narrow.", "r²SCAN+U can choose the wrong magnetic order, or give one to a crystal that really has none."], "caution": "The crystal's structure or ground state is in some doubt; see the notes after the results.", "structure": {"cell": {"a": 5.327, "c": 4.681}, "sites": [["Cd", "1a", 0, 0, 0], ["Co", "2d", "1/3", "2/3", 0.5], ["F", "6k", 0.3471, 0, 0.2719]], "relaxed_in": "r²SCAN+U (U = 2.3 eV on Co)", "starting_structure": "a calculated one from the Alexandria database"}, "values": {"has_imaginary_modes": false, "highest_frequency_cm-1": 488, "optical_frequencies_at_gamma_cm-1": [93, 106, 150, 150, 160, 160, 196, 196, 229, 247, 253, 253, 284, 284, 335, 335, 336, 365, 373, 373, 396, 396, 408, 478], "highest_longitudinal_frequency_at_gamma_cm-1": 488, "frequencies_at_zone_boundary_cm-1": {"L": [48, 78, 91, 98, 107, 140, 141, 147, 157, 183, 204, 220, 248, 249, 251, 275, 291, 336, 342, 348, 367, 374, 389, 404, 443, 445, 461], "M": [69, 79, 92, 107, 109, 112, 149, 162, 167, 183, 202, 216, 228, 233, 266, 271, 286, 318, 339, 339, 362, 378, 401, 419, 436, 461, 485], "A": [95, 95, 99, 99, 110, 125, 130, 130, 145, 216, 216, 226, 239, 250, 250, 283, 283, 298, 298, 343, 367, 367, 399, 426, 426, 473, 480]}, "dispersion_cm-1": {"(ζ, 0, 0)": {"ζ = 0": [0, 0, 0, 93, 106, 150, 150, 160, 171, 196, 203, 229, 247, 253, 253, 284, 284, 335, 336, 338, 365, 373, 396, 396, 408, 478, 488], "ζ = 1/4*": [42, 53, 92, 95, 98, 145, 147, 152, 153, 196, 210, 212, 238, 249, 260, 285, 286, 311, 339, 348, 359, 374, 398, 411, 420, 472, 487], "ζ = 1/2": [69, 79, 92, 107, 109, 112, 149, 162, 167, 183, 202, 216, 228, 233, 266, 271, 286, 318, 339, 339, 362, 378, 401, 419, 436, 461, 485]}, "(ζ, ζ, 0)": {"ζ = 0": [0, 0, 0, 93, 106, 150, 150, 160, 171, 196, 203, 229, 247, 253, 253, 284, 284, 335, 336, 338, 365, 373, 396, 396, 408, 478, 488], "ζ = 1/3*": [82, 82, 90, 90, 104, 111, 141, 174, 174, 197, 197, 226, 226, 227, 257, 259, 293, 293, 349, 349, 359, 383, 412, 412, 450, 450, 482], "ζ = 1/2": [69, 79, 92, 107, 109, 112, 149, 162, 167, 183, 202, 216, 228, 233, 266, 271, 286, 318, 339, 339, 362, 378, 401, 419, 436, 461, 485]}, "(0, 0, ζ)": {"ζ = 0": [0, 0, 0, 106, 131, 150, 150, 160, 160, 196, 196, 230, 247, 253, 253, 284, 284, 335, 335, 336, 373, 373, 396, 396, 408, 474, 478], "ζ = 1/4*": [52, 52, 72, 116, 131, 131, 142, 146, 146, 206, 206, 223, 247, 253, 253, 282, 282, 317, 317, 340, 367, 367, 404, 415, 415, 474, 479], "ζ = 1/2": [95, 95, 99, 99, 110, 125, 130, 130, 145, 216, 216, 226, 239, 250, 250, 283, 283, 298, 298, 343, 367, 367, 399, 426, 426, 473, 480]}}, "density_of_states": {"bin_width_cm-1": 25, "percent_of_modes": [0, 1, 4, 8, 8, 6, 7, 4, 6, 8, 6, 4, 4, 6, 7, 4, 5, 4, 5, 2]}, "mean_frequency_cm-1": 254, "mean_frequency_by_element_cm-1": {"Cd": 134, "Co": 220, "F": 285}, "debye_temperature_of_the_mean_frequency_K": 487, "widest_gap_cm-1": 0, "zero_point_energy_meV_per_atom": 47.2, "vibrational_free_energy_meV_per_atom": {"50 K": 47, "100 K": 45, "200 K": 32, "298 K": 10, "600 K": -98, "1000 K": -298}, "vibrational_entropy_J_per_K_mol_atoms": {"50 K": 2.0, "100 K": 7.1, "200 K": 17.4, "298 K": 25.5, "600 K": 41.6, "1000 K": 54.0}, "isochoric_heat_capacity_J_per_K_mol_atoms": {"50 K": 4.3, "100 K": 10.8, "200 K": 18.6, "298 K": 21.6, "600 K": 24.0, "1000 K": 24.6}, "isochoric_specific_heat_at_298_K_J_per_g_K": 0.565, "mean_on_site_force_constant_N_per_m": {"Cd": 156, "Co": 215, "F": 106}, "rms_displacement_along_one_axis_at_298_K_Å": {"Cd": 0.087, "Co": 0.091, "F": 0.114}, "rms_displacement_along_one_axis_at_0_K_Å": {"Cd": 0.038, "Co": 0.043, "F": 0.064}, "rms_displacement_by_axis_at_298_K_Å": {"Cd": {"c": 0.084, "perpendicular to c": 0.089}, "Co": {"c": 0.107, "perpendicular to c": 0.081}, "F": {"c": 0.124, "perpendicular to c": 0.109}}}, "ground_state": {"method": "r²SCAN+U", "program": "dft", "energy_above_hull_meV_per_atom": 25, "magnetic_order": "antiferromagnetic", "kind_of_order_is_decided_in_this_method": false}, "notes_on_the_results": {"notes": ["The zone's boundary is listed only where a wave doubles the cell. The softest mode there has 54% of its kinetic energy on Cd, 30% on Co and 15% on F. Cd moves furthest.", "The spectrum has no gap wider than 6 cm⁻¹.", "The forces are those of its calculated antiferromagnetic order at 0 K.", "The remaining notes are on the crystal's structure and ground state.", "The magnetic order is undecided, since the lowest states are too close to rank with confidence.", "The gap depends on the order: in r²SCAN+U and on the same k-points, another state, with a net moment of 6.0 μB per formula unit, has a gap that is 0.12 eV narrower."]}, "run_times": {"this_property": ["r²SCAN+U single point (18 atoms, 96 k-points, spin-polarised): 28 s on 4 vCPUs (Intel Xeon).", "r²SCAN+U single point, 28 runs (spin-polarised): from 19 s (18 atoms, 96 k-points) to 80 s (36 atoms, 48 k-points) on 16 vCPUs, summing to 21 min.", "PBEsol+U single point, 5 runs (18 atoms, spin-polarised): from 6 s (48 k-points) to 20 s (196 k-points) on 4 vCPUs (Intel Xeon), summing to 50 s.", "PBEsol+U search for the lowest filling of the orbitals, 2 runs (18 atoms, 12 k-points, spin-polarised, light settings): 5 to 33 s each on 4 vCPUs (Intel Xeon).", "PBEsol+U relaxation (18 atoms, 48 k-points, spin-polarised, 5 steps): 16 s on 4 vCPUs (Intel Xeon).", "PBEsol+U single point with band energies (18 atoms, 196 k-points, bands at 51 k-points, spin-polarised): 17 s on 16 vCPUs (Intel Xeon).", "PBEsol+U single point with band energies (18 atoms, 196 k-points, bands at 3 k-points, spin-polarised): 20 s on 4 vCPUs (Intel Xeon).", "PBEsol+U DFPT permittivity and Born charges with their ground state (18 atoms, 75 k-points, further k-points of its own for the field's response, spin-polarised): 87 s on 16 vCPUs (Intel Xeon).", "phonopy, phonon spectrum and thermal properties from given force constants (9 atoms): 3 s on 4 vCPUs (AMD EPYC).", "phonopy, phonon density of states from given force constants (9 atoms): 2 s on 4 vCPUs (AMD EPYC).", "phonopy, phonon dispersion from given force constants (9 atoms): 2 s on 4 vCPUs (AMD EPYC).", "Together these used 6.3 vCPU-hours."]}}